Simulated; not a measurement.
{"formula": "Ti4Fe3Co", "space_group": "Pmmm", "property": "relaxed structure and formation energy", "method": {"name": "r²SCAN", "program": "dft", "known_error": "On magnetic metals in our tests, it missed measured formation enthalpies by 0.08 eV per atom and volumes by 2% on average. Its competing phases and elements may have used any of our builds. Put on one zero, their energies agreed within 0.13 meV per atom in nine of ten, but about one magnetic run in fifty ended in another state."}, "notes": ["A learned potential took the relaxation's first steps, and DFT finished it. No distortion of lower symmetry was looked for, except any that an order of spins or orbitals brings, so the crystal may be unstable against one.", "The hull is built from a list of measured and predicted phases of these elements, in the same method. Most of those were relaxed by a learned potential and then loosely by DFT, which in a few left the potential's cell as it was.", "In our tests the cohesive energies of 22 transition metals missed by 0.4 eV per atom on average, and a compound carries its elements' errors in proportion.", "The states at the Fermi level are averaged over about 0.1 eV.", "A label such as Ti1 counts that element's sites, in the structure's order.", "The formation energy is relative to ω-Ti (lower in r²SCAN than its usual form), ferromagnetic bcc Fe and ferromagnetic fcc Co (lower in r²SCAN than its usual form).", "Our list of phases has no other structure of this formula, so none was compared.", "r²SCAN puts the magnetic metals Cr, Fe and Co too low in energy beside many of their compounds, so one that has been made can seem unstable, most of all where that element is among its competing phases. In our tests, the formation energies of CoSb, Co₂P, Zr₂Co, HfCo₂, FeGe, FeSi and Cr₃Si lay about 0.1 to 0.2 eV per atom above measured ones, but those of Pt's alloys with Cr or Fe (CrPt₃, FePt, FePt₃ and Fe₃Pt) lay about as far below.", "r²SCAN can give a metal moments that are too large, or that the real one lacks, and can choose the wrong order."], "structure": {"cell": {"a": 2.959, "b": 4.207, "c": 8.403}, "sites": [["Ti", "1a", 0, 0, 0], ["Ti", "1c", 0, 0, 0.5], ["Ti", "2r", 0, 0.5, 0.2473], ["Fe", "1f", 0.5, 0.5, 0], ["Fe", "2s", 0.5, 0, 0.251], ["Co", "1h", 0.5, 0.5, 0.5]], "relaxed_in": "r²SCAN", "before_relaxation": {"source": "a calculated one from the Alexandria database", "space_group": "Pmmm", "cell": {"a": 2.953, "b": 4.19, "c": 8.371}, "sites": [["Ti", "1a", 0, 0, 0], ["Ti", "1c", 0, 0, 0.5], ["Ti", "2r", 0, 0.5, 0.2478], ["Fe", "1f", 0.5, 0.5, 0], ["Fe", "2s", 0.5, 0, 0.2505], ["Co", "1h", 0.5, 0.5, 0.5]]}}, "values": {"formation_energy_eV_per_atom": -0.267, "energy_above_hull_meV_per_atom": 9, "cohesive_energy_eV_per_atom": 4.95, "band_gap_eV": 0.0, "states_at_fermi_level_per_eV_per_atom": 0.44, "unenhanced_sommerfeld_coefficient_mJ_per_K2_per_mol_of_atoms": 1.04, "density_g_per_cm3": 6.64, "volume_Å3_per_atom": 13.07, "magnetic_order": "ferrimagnetic", "kind_of_order_is_decided_in_this_method": true, "net_moment_μB_per_formula_unit": 1.16, "dimensions_of_bonding": 3, "is_polar": false, "nearest_neighbours_Å": {"Ti–Fe": 2.55, "Ti–Co": 2.57}, "neighbours": {"Ti1": "8 Fe (4 at 2.57 and 4 at 2.58 Å) and 6 Ti at 2.96 Å", "Ti2": "4 Fe at 2.56 Å, 4 Co at 2.57 Å and 6 Ti (2 at 2.96 and 4 at 2.99 Å)", "Ti3": "6 Fe (2 at 2.55 and 4 at 2.57 Å), 2 Co at 2.59 Å and 6 Ti (4 at 2.96 and 2 at 2.99 Å)", "Fe1": "8 Ti (4 at 2.55 and 4 at 2.57 Å) and 6 Fe (2 at 2.96 and 4 at 2.98 Å)", "Fe2": "8 Ti (2 at 2.56, 4 at 2.57 and 2 at 2.58 Å), 4 Fe (2 at 2.96 and 2 at 2.98 Å) and 2 Co at 2.97 Å", "Co": "8 Ti (4 at 2.57 and 4 at 2.59 Å), 2 Co at 2.96 Å and 4 Fe at 2.97 Å"}, "lowest_mixture_of_other_formulas": [{"formula": "TiFe", "space_group": "Pm-3m", "share_of_atoms": 0.5, "formation_energy_eV_per_atom": -0.228, "structure_is_from": "the Materials Project"}, {"formula": "Ti2FeCo", "space_group": "Fm-3m", "share_of_atoms": 0.5, "formation_energy_eV_per_atom": -0.324, "structure_is_from": "the Materials Project"}], "energy_above_that_mixture_meV_per_atom": 9}, "notes_on_the_results": {"notes": ["The relaxed crystal is itself among the listed phases, one from Alexandria."]}, "run_times": {"relaxation_and_ground_state": ["The learned potential PET-OMat, first guess at the structure, which DFT may not use (8 atoms): 12 s on 4 vCPUs (AMD EPYC).", "r²SCAN single point, 3 runs (8 atoms, spin-polarised): from 31 s (80 k-points) to 55 s (420 k-points, light settings) on 4 vCPUs (AMD EPYC), summing to 2.1 min.", "r²SCAN relaxation, 6 runs (spin-polarised): from 17 s (8 atoms, 378 k-points, 6 steps) to 43 s (16 atoms, 420 k-points, 4 steps) on 16 vCPUs (AMD EPYC), summing to 3.2 min.", "r²SCAN single point, 70 runs (8 atoms, light settings): from 11 s (420 k-points) to 67 s (420 k-points, spin-polarised) on 4 vCPUs (AMD EPYC), summing to 36 min.", "r²SCAN single point, 13 runs (spin-polarised): from 17 s (16 atoms, 210 k-points, light settings) to 36 s (16 atoms, 420 k-points) on 16 vCPUs (AMD EPYC), summing to 4.6 min.", "r²SCAN single point with band energies (8 atoms, 840 k-points, bands at 366 k-points, spin-polarised): 19 s on 16 vCPUs (AMD EPYC).", "Together these used 4.7 vCPU-hours."]}}